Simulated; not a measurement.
{"formula": "TaCrCo", "space_group": "Imma", "property": "plasma frequency and Fermi velocity", "method": {"name": "r²SCAN", "program": "The DFT code and BoltzTraP2 26.3.1", "known_error": "In our tests on 28 metals, its plasma frequencies missed the measured ones by 13% in the median and were mostly too high, most of all in the magnets Fe and FeSn, at 1.7 and 2.6 times the measured."}, "notes": ["BoltzTraP2 interpolated the bands from 1276 irreducible k-points. The sums over the Fermi surface are at 300 K, without spin–orbit coupling. The plasma frequency is Drude's, unscreened. All electrons are taken to have one mean free path λ, which isn't calculated. Correlations that make electrons heavier are left out.", "These are the figures of the magnetic order that is given, and can change much with that order.", "The remaining notes are on the crystal's structure and ground state.", "r²SCAN puts the magnetic metals Cr, Fe and Co too low in energy beside many of their compounds, so one that has been made can seem unstable, most of all where that element is among its competing phases.", "r²SCAN can give a metal moments that are too large, or that the real one lacks, and can choose the wrong order."], "values": {"plasma_frequency_eV": 3.31, "rms_fermi_velocity_1e5_m_per_s": 2.47, "resistivity_times_mean_free_path_1e-16_ohm_m2": 11.9, "lowest_plasma_frequency_eV": 3.19, "highest_plasma_frequency_eV": 3.4, "resistivity_times_mean_free_path_along_best_axis_1e-16_ohm_m2": 11.4, "resistivity_times_mean_free_path_along_worst_axis_1e-16_ohm_m2": 12.7}, "structure": {"cell": {"a": 4.67, "b": 4.939, "c": 6.898}, "sites": [["Ta", "4e", 0, 0.25, 0.6205], ["Cr", "4c", 0.25, 0.25, 0.25], ["Co", "4a", 0, 0, 0]], "relaxed_in": "r²SCAN", "starting_structure": "a calculated one from the Alexandria database"}, "ground_state": {"method": "r²SCAN", "program": "dft", "energy_above_hull_meV_per_atom": 116, "magnetic_order": "antiferromagnetic"}, "notes_on_the_results": {"notes": ["The plasma frequency is 3.40 eV along c, 3.33 along b and 3.19 along a, with a root mean square of 3.31. On their own k-mesh, these sums have 0.91 states per eV and atom at the Fermi level.", "The resistivity times λ is 11.4 × 10⁻¹⁶ Ω m² along c, 11.8 along b and 12.7 along a, with a harmonic mean of 11.9."]}, "run_times": {"this_property": ["r²SCAN single point with band energies, 4 runs (6 atoms, 1,100 k-points, spin-polarised): from 25 s (bands at 504 k-points) to 36 s (bands at 320 k-points) on 16 vCPUs (AMD EPYC), summing to 2.0 min.", "BoltzTraP2, band interpolation and Boltzmann transport, 2 runs (6 atoms, 12 bands): 8 s (504 irreducible k-points) and 11 s (1,276 irreducible k-points) on 4 vCPUs (Intel Xeon).", "Together these used 34 vCPU-minutes."]}}